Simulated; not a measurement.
{"formula": "Tl2CuCl3F", "space_group": "Immm", "property": "Bader charges", "method": {"name": "r²SCAN+U (U = 3 eV on Cu), with Bader's analysis of the density", "program": "our DFT code", "known_error": "In our tests on over 100 crystals, our DFT code's and VASP's mean charges of an element differed by 0.01 e in the median, and by about 0.3 e at most, in perchlorates, where our DFT code's match a calculation with all the electrons."}, "notes": ["A Bader charge is not an oxidation state: in a salt it's usually smaller, and in an alloy it also counts how the atoms share the space.", "Our own script averages the atoms' charges, and gives any maximum of the density on a bond between two like atoms of a non-metal or metalloid to those atoms.", "The values leave out spin–orbit coupling.", "The remaining notes are on the crystal's structure and ground state.", "In our tests on five chlorides and bromides, the gap in r²SCAN with a U was up to 1.5 eV too narrow. We have tested no fluoride, whose gap may be several eV too narrow.", "r²SCAN+U can choose the wrong magnetic order, or give one to a crystal that really has none.", "Where Cu is beyond divalent, the gap and the moments can be false: r²SCAN with a U gave both to LaCuO₃, whose films are paramagnetic metals (Wang et al., arXiv:2504.07369, 2025)."], "structure": {"cell": {"a": 3.887, "b": 5.379, "c": 16.135}, "sites": [["Tl", "4i", 0, 0, 0.3538], ["Cu", "2a", 0, 0, 0], ["Cl", "2d", 0.5, 0, 0.5], ["Cl", "4i", 0, 0, 0.1447], ["F", "2b", 0, 0.5, 0.5]], "relaxed_in": "r²SCAN+U (U = 3 eV on Cu)", "starting_structure": "a calculated one from the Alexandria database"}, "values": {"mean_charges_e": {"Tl": 0.76, "Cu": 1.23, "Cl": -0.67, "F": -0.74}, "mean_basin_volumes_Å3": {"Tl": 30.9, "Cu": 10.0, "Cl": 27.8, "F": 13.7}}, "ground_state": {"method": "r²SCAN+U", "program": "our DFT code", "energy_above_hull_meV_per_atom": 17, "magnetic_order": "antiferromagnetic"}, "run_times": {"this_property": ["Our DFT code, r²SCAN+U single point with Bader charges (14 atoms, 135 k-points, spin-polarised): 43 s on 16 vCPUs (Intel Xeon)."]}}